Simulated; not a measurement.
{"formula": "AgAsSe2", "space_group": "R-3m", "property": "Raman spectrum", "method": {"name": "harmonic modes at Γ, from force constants, Born charges and Raman tensors by perturbation theory in r²SCAN, with Placzek's formula for a powder's areas at 532 nm and 300 K, off resonance", "program": "The DFT code, with our own scripts for the modes, their symmetries and their areas", "known_error": "In our tests on 40 insulators, half of 110 measured Raman lines were met within 1.4%, and nine in ten within 7%."}, "notes": ["Strongest means of largest area. Widths aren't calculated, and a narrow line may stand taller.", "Wavevectors q are in the reciprocal axes of the conventional cell.", "The remaining notes are on the crystal's structure and ground state.", "A real form can lie above another if it is made at high pressure or temperature. DFT can also misrank two forms, as r²SCAN puts rutile above anatase, and hcp Co above bcc.", "r²SCAN puts Cu's and Ag's filled d levels too high, so such a compound's gap is typically 0.6 to 1.1 eV too narrow, and can close."], "caution": "Some of these results are doubtful; see the notes after them.", "structure": {"cell": {"a": 3.893, "c": 19.609}, "sites": [["Ag", "3a", 0, 0, 0], ["As", "3b", 0, 0, 0.5], ["Se", "6c", 0, 0, 0.2455]], "relaxed_in": "r²SCAN", "starting_structure": "a measured one from the Crystallography Open Database"}, "values": {"lines_allowed_by_symmetry": 2, "strongest_line_cm-1": null, "strongest_line_percent_of_area": null, "strongest_line_efficiency_1e-9_per_cm_per_sr": null, "total_efficiency_1e-9_per_cm_per_sr": null, "lines": [{"frequency_cm-1": 134, "symmetry": "Eg", "area_percent_of_strongest": null, "kinetic_energy_and_motion": "Se 100%"}, {"frequency_cm-1": 165, "symmetry": "A1g", "area_percent_of_strongest": null, "kinetic_energy_and_motion": "Se 100%"}], "optical_modes_by_where_symmetry_allows_them": {"Raman": "A1g + Eg", "infrared": "2A2u + 2Eu"}, "mean_electronic_permittivity": 28.18}, "ground_state": {"method": "r²SCAN", "program": "dft", "energy_above_hull_meV_per_atom": 69, "magnetic_order": "none"}, "notes_on_the_results": {"notes": ["In r²SCAN the crystal has almost no gap, so any laser would be in resonance. So the lines' areas are unsettled, and nothing that rests on them counts as a value.", "By the unsettled areas, the line of largest area, at 165 cm⁻¹ and of symmetry A1g, has an efficiency of 99252 × 10⁻⁹ per cm and steradian, and 55% of the area of all the lines. Together, they have 181733 × 10⁻⁹ per cm and steradian.", "The line at 134 cm⁻¹ is 83% as strong as the strongest, so a small error could make them change places.", "In the vibration at 165 cm⁻¹, with the largest move of an atom taken as 0.1 Å, the first-order changes of length include +0.06 Å for As–Se (2.73 Å long) and −0.06 Å for Ag–Se (2.83 Å long).", "With a least direct gap of only 0.94 eV in r²SCAN, the Raman strengths are rough, and in our test a gap of 1.2 eV gave ZnO the wrong strongest line. They grow fast as a gap narrows, so any error in the gap shows in them, and a laser of 2.33 eV that is near the real gap, or above it, gives other strengths, by resonance.", "The lowest frequency is too near zero to tell whether the crystal would distort, since for such a vibration a real one under 20 cm⁻¹ can't be told from an imaginary one.", "An imaginary mode, Eu at 18i cm⁻¹, isn't Raman-active, and so isn't among the lines.", "Its harmonic spectrum, by frozen waves, has a mode of 95i cm⁻¹ at q = (0, 1/4, 1/2), so the crystal may distort at 0 K, and all of this is for the undistorted structure.", "The remaining notes are on the crystal's structure and ground state.", "The crystal lies 69 meV per atom above another structure of this formula, one built by analogy with a form of AgAsS₂, in space group R-3."]}, "run_times": {"this_property": ["r²SCAN DFPT Γ-point phonons, permittivity and Born charges with their ground state (4 atoms, 256 k-points, 864-point k-mesh for the density and further k-points of its own for the field's response): 84 s on 4 vCPUs (AMD EPYC).", "r²SCAN DFPT Γ-point phonons with their ground state (4 atoms, 1,323 k-points): 21 s on 16 vCPUs (AMD EPYC).", "r²SCAN DFPT Raman tensors and χ⁽²⁾ with their ground state (4 atoms, 6×6×6 k-mesh, 11×11×11 k-mesh for the density and further k-points of its own for the field's response): 2.4 min on 16 vCPUs (Intel Xeon).", "Together these used 49 vCPU-minutes."]}}